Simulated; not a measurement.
{"formula": "NaTiSi2O6", "space_group": "P-1", "property": "infrared spectrum", "method": {"name": "r²SCAN+U (U = 1.4 eV on Ti), from the harmonic vibrations at Γ and the Born charges, with those charges from Berry phases, and with the electronic permittivity in HSE06", "program": "dft", "known_error": "In our tests of r²SCAN on 200 measured infrared and Raman lines of 41 crystals, half of the frequencies were within 1.6% and nine in ten within 7%, soft ones worst, but no intensity was compared with a measurement; none of those tests was on a magnet."}, "notes": ["In our tests HSE06's electronic permittivity was 5% below the measured one in MnO, and 7 to 25% below PBEsol+U's in four oxides.", "By symmetry, the optical modes are 30Ag, seen in Raman spectra alone; and 27Au, seen in infrared spectra alone.", "Only a few kinds of bond are examined in naming a mode's motion, so it may also stretch others.", "The lines are at their harmonic, transverse frequencies. Stability away from Γ wasn't calculated. Intensities are areas, averaged over directions and for a mole of the formula as it's written. A relative one has the largest as 100, and is null where symmetry forbids the line. Only the main shares of the kinetic energy are given.", "The remaining notes are on the crystal's structure and ground state.", "r²SCAN+U can choose the wrong magnetic order, or give one to a crystal that really has none.", "A U can give moments to a compound with one d electron that really has none, as it does the metal SrVO₃, and VO₂, whose ions really pair.", "With a U, an order of the d orbitals can distort a crystal far more than it really does."], "caution": "Some of these results are doubtful; see the notes after them.", "values": {"infrared_active_lines": 27, "strongest_line_cm-1": 897, "its_intensity_km_per_mol": 1440, "total_intensity_km_per_mol": 8416, "highest_polar_longitudinal_frequency_cm-1": 1164, "lines": [{"frequency_cm-1": 109, "symmetry": "Ag", "relative_intensity": null, "raman_active": true, "kinetic_energy": "Na 77%"}, {"frequency_cm-1": 121, "symmetry": "Au", "relative_intensity": 3, "raman_active": false, "kinetic_energy": "Na 62%, O 29%"}, {"frequency_cm-1": 126, "symmetry": "Ag", "relative_intensity": null, "raman_active": true, "kinetic_energy": "O 73%, Si 20%"}, {"frequency_cm-1": 146, "symmetry": "Ag", "relative_intensity": null, "raman_active": true, "kinetic_energy": "O 61%, Si 23%"}, {"frequency_cm-1": 149, "symmetry": "Au", "relative_intensity": 1, "raman_active": false, "kinetic_energy": "O 62%, Na 19%"}, {"frequency_cm-1": 174, "symmetry": "Ag", "relative_intensity": null, "raman_active": true, "kinetic_energy": "O 38%, Ti 32%"}, {"frequency_cm-1": 177, "symmetry": "Ag", "relative_intensity": null, "raman_active": true, "kinetic_energy": "Na 41%, O 29%, Si 18%"}, {"frequency_cm-1": 181, "symmetry": "Au", "relative_intensity": 8, "raman_active": false, "kinetic_energy": "O 65%, Ti 20%"}, {"frequency_cm-1": 188, "symmetry": "Ag", "relative_intensity": null, "raman_active": true, "kinetic_energy": "O 61%, Si 27%"}, {"frequency_cm-1": 211, "symmetry": "Au", "relative_intensity": 4, "raman_active": false, "kinetic_energy": "Na 84%"}, {"frequency_cm-1": 213, "symmetry": "Ag", "relative_intensity": null, "raman_active": true, "kinetic_energy": "Na 42%, Ti 26%, O 24%"}, {"frequency_cm-1": 219, "symmetry": "Ag", "relative_intensity": null, "raman_active": true, "kinetic_energy": "Na 38%, Ti 33%, O 17%"}, {"frequency_cm-1": 230, "symmetry": "Au", "relative_intensity": 2, "raman_active": false, "kinetic_energy": "O 66%, Na 22%"}, {"frequency_cm-1": 247, "symmetry": "Au", "relative_intensity": 3, "raman_active": false, "kinetic_energy": "Na 57%, O 32%"}, {"frequency_cm-1": 260, "symmetry": "Au", "relative_intensity": 11, "raman_active": false, "kinetic_energy": "Ti 43%, O 36%"}, {"frequency_cm-1": 261, "symmetry": "Ag", "relative_intensity": null, "raman_active": true, "kinetic_energy": "O 51%, Na 30%"}, {"frequency_cm-1": 277, "symmetry": "Ag", "relative_intensity": null, "raman_active": true, "kinetic_energy": "O 57%, Ti 33%"}, {"frequency_cm-1": 285, "symmetry": "Au", "relative_intensity": 8, "raman_active": false, "kinetic_energy": "O 79%"}, {"frequency_cm-1": 295, "symmetry": "Au", "relative_intensity": 14, "raman_active": false, "kinetic_energy": "O 61%, Ti 23%"}, {"frequency_cm-1": 296, "symmetry": "Ag", "relative_intensity": null, "raman_active": true, "kinetic_energy": "O 47%, Ti 43%"}, {"frequency_cm-1": 304, "symmetry": "Ag", "relative_intensity": null, "raman_active": true, "kinetic_energy": "O 70%"}, {"frequency_cm-1": 319, "symmetry": "Ag", "relative_intensity": null, "raman_active": true, "kinetic_energy": "O 76%, Ti 16%"}, {"frequency_cm-1": 319, "symmetry": "Au", "relative_intensity": 0, "raman_active": false, "kinetic_energy": "O 83%"}, {"frequency_cm-1": 342, "symmetry": "Ag", "relative_intensity": null, "raman_active": true, "kinetic_energy": "O 86%"}, {"frequency_cm-1": 353, "symmetry": "Ag", "relative_intensity": null, "raman_active": true, "kinetic_energy": "O 78%"}, {"frequency_cm-1": 363, "symmetry": "Au", "relative_intensity": 20, "raman_active": false, "kinetic_energy": "O 67%, Ti 19%"}, {"frequency_cm-1": 383, "symmetry": "Ag", "relative_intensity": null, "raman_active": true, "kinetic_energy": "O 76%"}, {"frequency_cm-1": 384, "symmetry": "Au", "relative_intensity": 5, "raman_active": false, "kinetic_energy": "O 81%"}, {"frequency_cm-1": 391, "symmetry": "Au", "relative_intensity": 4, "raman_active": false, "kinetic_energy": "O 80%, Si 16%"}, {"frequency_cm-1": 392, "symmetry": "Ag", "relative_intensity": null, "raman_active": true, "kinetic_energy": "O 85%"}, {"frequency_cm-1": 397, "symmetry": "Au", "relative_intensity": 19, "raman_active": false, "kinetic_energy": "O 72%, Ti 23%"}, {"frequency_cm-1": 461, "symmetry": "Au", "relative_intensity": 68, "raman_active": false, "kinetic_energy": "O 73%, Si 16%"}, {"frequency_cm-1": 465, "symmetry": "Ag", "relative_intensity": null, "raman_active": true, "kinetic_energy": "O 49%, Si 32%, Ti 18%"}, {"frequency_cm-1": 478, "symmetry": "Au", "relative_intensity": 28, "raman_active": false, "kinetic_energy": "O 65%, Si 28%"}, {"frequency_cm-1": 492, "symmetry": "Ag", "relative_intensity": null, "raman_active": true, "kinetic_energy": "O 81%, Si 18%"}, {"frequency_cm-1": 499, "symmetry": "Au", "relative_intensity": 0, "raman_active": false, "kinetic_energy": "O 63%, Si 26%"}, {"frequency_cm-1": 512, "symmetry": "Ag", "relative_intensity": null, "raman_active": true, "kinetic_energy": "O 96%"}, {"frequency_cm-1": 536, "symmetry": "Au", "relative_intensity": 14, "raman_active": false, "kinetic_energy": "O 65%, Si 23%"}, {"frequency_cm-1": 545, "symmetry": "Au", "relative_intensity": 14, "raman_active": false, "kinetic_energy": "O 80%"}, {"frequency_cm-1": 547, "symmetry": "Ag", "relative_intensity": null, "raman_active": true, "kinetic_energy": "O 58%, Si 33%"}, {"frequency_cm-1": 567, "symmetry": "Ag", "relative_intensity": null, "raman_active": true, "kinetic_energy": "O 62%, Si 29%"}, {"frequency_cm-1": 636, "symmetry": "Au", "relative_intensity": 12, "raman_active": false, "kinetic_energy": "O 58%, Si 39%"}, {"frequency_cm-1": 671, "symmetry": "Ag", "relative_intensity": null, "raman_active": true, "kinetic_energy": "O 65%, Si 35%"}, {"frequency_cm-1": 732, "symmetry": "Au", "relative_intensity": 1, "raman_active": false, "kinetic_energy": "Si 86%", "motion": "stretches Si–O"}, {"frequency_cm-1": 754, "symmetry": "Ag", "relative_intensity": null, "raman_active": true, "kinetic_energy": "Si 83%, O 16%", "motion": "stretches Si–O"}, {"frequency_cm-1": 855, "symmetry": "Ag", "relative_intensity": null, "raman_active": true, "kinetic_energy": "O 79%, Si 21%", "motion": "stretches Si–O"}, {"frequency_cm-1": 878, "symmetry": "Au", "relative_intensity": 8, "raman_active": false, "kinetic_energy": "O 77%, Si 23%", "motion": "stretches Si–O"}, {"frequency_cm-1": 897, "symmetry": "Au", "relative_intensity": 100, "raman_active": false, "kinetic_energy": "O 61%, Si 38%", "motion": "stretches Si–O"}, {"frequency_cm-1": 942, "symmetry": "Ag", "relative_intensity": null, "raman_active": true, "kinetic_energy": "O 58%, Si 42%", "motion": "stretches Si–O"}, {"frequency_cm-1": 957, "symmetry": "Au", "relative_intensity": 88, "raman_active": false, "kinetic_energy": "O 76%, Si 24%", "motion": "stretches Si–O"}, {"frequency_cm-1": 961, "symmetry": "Ag", "relative_intensity": null, "raman_active": true, "kinetic_energy": "O 76%, Si 24%", "motion": "stretches Si–O"}, {"frequency_cm-1": 984, "symmetry": "Ag", "relative_intensity": null, "raman_active": true, "kinetic_energy": "O 61%, Si 39%", "motion": "stretches Si–O"}, {"frequency_cm-1": 985, "symmetry": "Au", "relative_intensity": 63, "raman_active": false, "kinetic_energy": "O 66%, Si 34%", "motion": "stretches Si–O"}, {"frequency_cm-1": 1030, "symmetry": "Au", "relative_intensity": 28, "raman_active": false, "kinetic_energy": "O 73%, Si 27%", "motion": "stretches Si–O"}, {"frequency_cm-1": 1033, "symmetry": "Ag", "relative_intensity": null, "raman_active": true, "kinetic_energy": "O 71%, Si 28%", "motion": "stretches Si–O"}, {"frequency_cm-1": 1036, "symmetry": "Au", "relative_intensity": 60, "raman_active": false, "kinetic_energy": "O 79%, Si 20%", "motion": "stretches Si–O"}, {"frequency_cm-1": 1042, "symmetry": "Ag", "relative_intensity": null, "raman_active": true, "kinetic_energy": "O 88%", "motion": "stretches Si–O"}]}, "structure": {"cell": {"a": 5.322, "b": 6.534, "c": 6.663, "alpha": 84.91, "beta": 77.48, "gamma": 77.77}, "sites": [["Na", "2i", 0.243, 0.1974, 0.2981], ["Ti", "2i", 0.255, 0.599, 0.9033], ["Si", "2i", 0.2419, 0.1219, 0.7941], ["Si", "2i", 0.2569, 0.7004, 0.3839], ["O", "2i", 0.0161, 0.1408, 0.657], ["O", "2i", 0.1505, 0.3048, 0.9605], ["O", "2i", 0.1909, 0.6086, 0.6141], ["O", "2i", 0.3022, 0.8866, 0.8898], ["O", "2i", 0.3546, 0.5355, 0.2002], ["O", "2i", 0.481, 0.8455, 0.3598]], "relaxed_in": "r²SCAN+U (U = 1.4 eV on Ti)", "starting_structure": "a measured one from the Crystallography Open Database"}, "ground_state": {"method": "r²SCAN+U", "program": "dft", "energy_above_hull_meV_per_atom": 0, "magnetic_order": "antiferromagnetic"}, "notes_on_the_results": {"notes": ["The second strongest line, at 957 cm⁻¹, is 88% as strong as the strongest, so a small error could make them change places.", "The Born charges, as means over directions and each element's atoms, are 1.10 for Na, 3.61 for Ti, 3.48 for Si and −1.95 for O. A line's dipole needn't follow from the mean Born charges, since their principal values run from 2.92 to 4.18 for Si and from −3.72 to −1.21 for O.", "The remaining notes are on the crystal's structure and ground state.", "The crystal's relaxation began in space group C2/c with 20 atoms in the primitive cell, and didn't keep that symmetry."]}, "run_times": {"this_property": ["r²SCAN+U finite-difference Γ-point phonons with their ground state (40 atoms, 40 k-points, spin-polarised): 42 min on 16 vCPUs (AMD EPYC).", "r²SCAN+U single point with Berry-phase polarisation, 61 runs (40 atoms, 75 k-points, spin-polarised): 35 s to 2.1 min each on 16 vCPUs (AMD EPYC), summing to 88 min.", "HSE06 single point (40 atoms, 18 k-points, spin-polarised): 15 min on 16 vCPUs (AMD EPYC).", "HSE06 DFPT permittivity and Born charges with their ground state (40 atoms, 18 k-points, further k-points of its own for the field's response, spin-polarised): 13 min on 32 vCPUs (AMD EPYC).", "Together these used 46 vCPU-hours."]}}